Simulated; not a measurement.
{"formula": "LiPbCrO4", "space_group": "Imma", "property": "magnetocrystalline anisotropy and orbital moments", "method": {"name": "r²SCAN with spin–orbit coupling, in the projected form, by second variation, without the spins' canting", "program": "dft", "known_error": "On insulators with first-row d³ or high-spin d⁵ ions in our tests, it missed the measured anisotropy by up to 0.35 meV per magnetic atom. On eight of those in the DFT code, second variation missed by up to 0.13 meV, which was half of that crystal's measured value, and gave the wrong sign for one with a tiny anisotropy. r²SCAN has no unique form for spins that can tilt. On 60 random magnets with small cells, in the DFT code but with older PAW data and coarser k-meshes, the spin–orbit part in its multicollinear form, which we trust less, differed from the projected form's by a median of 21%, and had the other sign for 6."}, "notes": ["Spin–orbit coupling is added to the collinear state by second variation. In r²SCAN the spin moments within atomic spheres are Cr ±2.40 μB. This calculation leaves out the U, so its moments and gap differ from the ground state's. Without spin–orbit coupling, and on a rough k-mesh, the gap is about 1.0 eV.", "With so heavy an element, second variation can be a third off a self-consistent result.", "The anisotropy is for 0 K, and includes the dipolar energy. We haven't tested the orbital moments against measurements.", "The remaining notes are on the crystal's structure and ground state.", "In our tests on oxides, the gap in r²SCAN with a U missed measured ones by 0.5 eV on average, and was about as often too wide as too narrow.", "r²SCAN+U can choose the wrong magnetic order, or give one to a crystal that really has none."], "caution": "Some of these results are doubtful; see the notes after them.", "structure": {"cell": {"a": 5.988, "b": 6.54, "c": 8.726}, "sites": [["Li", "4e", 0, 0.25, 0.6178], ["Pb", "4a", 0, 0, 0], ["Cr", "4c", 0.25, 0.25, 0.25], ["O", "8h", 0, 0.0436, 0.2461], ["O", "8i", 0.2448, 0.25, 0.02]], "relaxed_in": "r²SCAN+U (U = 1 eV on Cr)", "starting_structure": "a calculated one from the Alexandria database"}, "values": {"anisotropy_constant_MJ_per_m3": 0.053, "anisotropy_energy_meV_per_magnetic_atom": 0.028, "easy_axis": "a", "hard_axis": "c", "direction_is_clear_of_the_known_error": false, "orbital_moments_μB": {"spins along a": {"Cr": -0.026}, "spins along b": {"Cr": -0.028}}}, "ground_state": {"method": "r²SCAN+U", "program": "dft", "energy_above_hull_meV_per_atom": 104, "magnetic_order": "antiferromagnetic"}, "notes_on_the_results": {"notes": ["In the calculated order, spins are parallel out to 2.99 Å, and opposed in all of the Cr–Cr pairs at 5.45 Å and in none at 5.99 Å. The real crystal's pattern can be another.", "The easiest direction comes out as a. Spins along b cost 0.0283 meV per magnetic atom more, and along c, the hardest, 0.0651. The barrier between the first two is K = 0.053 MJ/m³. K is less than semilocal functionals usually miss by in an insulator, so which direction is easier isn't settled.", "In meV per magnetic atom, the energy along b less that along a is made of −0.022 from spin–orbit coupling in second variation and +0.050 from the dipolar fields between the atoms (without a sample's shape). Half the change in each element's spin–orbit energy is Li +0.000, Pb +0.007, Cr −0.026, O −0.001. That splits what two elements cause together equally between them, and would add up to the first part if second order were exact.", "Orbital moments are means over a site's atoms, projected on orthogonalised (Löwdin) atomic orbitals, in second variation, and positive where parallel to the atom's spin.", "The dipolar part is summed over the spin density of the run without spin–orbit coupling. It leaves out each atom's field on itself, taking an atom to be all the points that lie nearest to it. With touching spheres as the atoms, it would be +0.046 meV per magnetic atom, in place of +0.050.", "In its projected form, r²SCAN sees the spin density only along the direction that is being tested, so a tilt of the spins away from that direction has no exchange field. Symmetry lets the spins cant when they lie along some of these directions. The projected form leaves out the energy of that canting, which can exceed the whole anisotropy, and reverse its sign. Second variation in the multicollinear form, which includes canting but can also give an ion a false anisotropy, above all one of spin ½, would make the whole energy along b less that along a +0.0396 meV per magnetic atom, in place of +0.0283.", "The finest k-mesh has 288 points, with a smearing of 0.05 eV. The directions are compared by their free energies at that smearing. The PAW data and the cutoff, of 594 eV, are the defaults of the DFT code."]}, "run_times": {"this_property": ["r²SCAN single point (28 atoms, 36 k-points, spin-polarised): 58 s on 4 vCPUs (Intel Xeon).", "NumPy and SciPy, dipolar sum over the spin density: 35 s on 4 vCPUs (Intel Xeon).", "r²SCAN single point with force-theorem magnetic anisotropy, continued from the converged state, 2 runs (28 atoms, 36 k-points, 288-point k-mesh for the non-self-consistent bands, spin-polarised): 9.9 to 13 min each on 4 vCPUs (Intel Xeon).", "Together these used 98 vCPU-minutes."]}}